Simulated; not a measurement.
{"formula": "Bi2NiPtO6", "space_group": "R3", "property": "electronic permittivity and Born charges", "method": {"name": "HSE06 perturbation theory, with the ions held, on the structure from r²SCAN+U (U = 2.4 eV on Ni), in its magnetic order and averaged over that order's domains", "program": "dft", "known_error": "In our tests of HSE06 on 15 magnetic insulators, beside four in which it gave no value or didn't finish, the electronic permittivity was typically 6% from the measured one, and no crystal's mean error was much over 10%, except in two compounds of Eu, whose values were 20 and 51% too high."}, "notes": ["The indices and the reflectance, at normal incidence, hold well below the gap and above the vibrations, and the polarisability is by Clausius and Mossotti's relation. A single permittivity is a mean over directions, and the single index and the reflectance follow from the mean electronic permittivity. The principal indices are listed lowest first, and the birefringence is their spread.", "Tensors have x along a and y in the plane of a and b, and a Born tensor is that of the atom at its site's listed position, with a row for each direction of the field. An element's sites are numbered in the structure's order.", "The structure's stability wasn't tested in HSE06.", "The values leave out spin–orbit coupling.", "The remaining notes are on the crystal's structure and ground state.", "In our tests on oxides of divalent Mn or Ni, the gap in r²SCAN with a U was mostly too narrow, by up to 1.8 eV.", "r²SCAN+U can choose the wrong magnetic order, or give one to a crystal that really has none."], "structure": {"cell": {"a": 5.645, "c": 13.647}, "sites": [["Bi", "3a", 0, 0, 0], ["Bi", "3a", 0, 0, 0.4953], ["Ni", "3a", 0, 0, 0.2259], ["Pt", "3a", 0, 0, 0.7185], ["O", "9b", 0.097, 0.3536, 0.791], ["O", "9b", 0.0997, 0.7386, 0.2922]], "relaxed_in": "r²SCAN+U (U = 2.4 eV on Ni)", "starting_structure": "a calculated one from the Alexandria database"}, "values": {"electronic_permittivity": 6.58, "refractive_index": 2.57, "principal_refractive_indices": [2.517, 2.59, 2.59], "birefringence": 0.073, "reflectance_below_the_gap": 0.193, "electronic_polarisability_Å3_per_formula_unit": 19.5, "electronic_permittivity_tensor": [[6.71, 0, 0], [0, 6.71, 0], [0, 0, 6.33]], "born_charges_e": [{"site": "Bi1", "mean": 4.64, "tensor": [[5.09, 0.47, 0], [-0.47, 5.09, 0], [0, 0, 3.76]]}, {"site": "Bi2", "mean": 4.75, "tensor": [[4.65, -0.19, 0], [0.19, 4.65, 0], [0, 0, 4.95]]}, {"site": "Ni", "mean": 2.53, "tensor": [[2.54, -0.36, 0], [0.36, 2.54, 0], [0, 0, 2.52]]}, {"site": "Pt", "mean": 2.83, "tensor": [[2.91, 0.05, 0], [-0.05, 2.91, 0], [0, 0, 2.68]]}, {"site": "O1", "mean": -2.46, "tensor": [[-2.4, -0.11, 0.77], [-0.04, -2.78, -0.03], [0.87, -0.43, -2.21]]}, {"site": "O2", "mean": -2.45, "tensor": [[-3.07, -0.1, 0.01], [-0.2, -1.87, 0.5], [0.07, 0.5, -2.43]]}]}, "ground_state": {"method": "r²SCAN+U", "program": "dft", "energy_above_hull_meV_per_atom": 49, "magnetic_order": "antiferromagnetic"}, "run_times": {"this_property": ["HSE06 single point (20 atoms, 24 k-points, spin-polarised): 1.9 min on 16 vCPUs (Intel Xeon).", "HSE06 DFPT permittivity and Born charges with their ground state (20 atoms, 24 k-points, further k-points of its own for the field's response, spin-polarised): 17 min on 32 vCPUs (Intel Xeon).", "Together these used 9.4 vCPU-hours."]}}